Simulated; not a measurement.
{"reaction": "[Ge(H₂SiO₄)(OH)₄]²⁻ + H₄SiO₄ ⇌ [Ge(H₃SiO₄)₂(OH)₄]²⁻", "what": "Exchange of hydroxide, oxide or water for H₄SiO₄, to give Ge(IV) with 2 × silicate, at a net charge of −2", "ligand": {"name": "silicate", "as_a_neutral_molecule": "H₄SiO₄", "SMILES_without_its_movable_protons,_and_with_its_donors_numbered": "[O-:1][Si]([O-:2])([O-:3])[O-:4]"}, "about": "An equilibrium in water at 25 °C and infinite dilution, of the sort that decides what wet etches, cleans and polishes dissolve and keep in solution. A complex here has one central atom, and is given in its lowest form found, with whatever number of bound waters that has. Ions and ligands are crossed to fill series, so many of these species would really precipitate, polymerise or react further, or form too slowly to be seen, and none of that is considered.", "series": ["Exchange of hydroxide, oxide or water for H₄SiO₄, to give M(IV) with 2 × silicate, at a net charge of −2", "Exchange of hydroxide, oxide or water for L, with a charge of 0, to give Ge(IV) with 2 × L, at a net charge of −2", "Exchange of hydroxide, oxide or water for H₄SiO₄, to give Ge(IV) with n × silicate, at a net charge of −2", "Exchange of hydroxide, oxide or water for H₄SiO₄, to give Ge(IV) with 2 × silicate, at a net charge of q"], "method": {"solvent": "There are two models of the water, both inside a continuum. The fuller one gives each solute 12 explicit outer waters, beyond any that are bound to its centre. The other has no outer waters. The continuum has no hydrogen bonds, and hydrates small or highly charged ions too weakly, so without outer waters a reaction that neutralises charge is often too favourable by many powers of ten.", "structures": "The learned potential OrbMol-v2, with a cheap continuum and corrections from DFT, searched the number of bound waters, the donors, the protons' places, the shape and the conformation. The lowest forms were then relaxed in B3LYP-D4 by PySCF, in C-PCM water with SMD's radii, with def2-SVP on H to F, def2-TZVP on heavier atoms (less the main groups' f functions), and diffuse functions on N, chalcogens and halogens. They were ranked by their free energy in ωB97M-V, the main method, less 8 kJ/mol for each bound water, which is our estimate of its gain from outer waters. The lowest was given outer waters, as were any close second and any likely form with one or two more bound waters, which may last only among outer ones. The lowest of those was then taken, by that method and the potential's vibrations, or by DFT's own where those were in doubt. It's used in every method. The model with no outer waters uses the form from which that cluster was begun, which needn't be its own lowest. Except under its clusters, a species is described below as it is with no outer waters.", "outer_waters": "The learned potential searched about 250 arrangements of the outer waters on that form, and B3LYP-D4 relaxed the whole of the likeliest cluster in which the solute keeps its protons and ligands. Its vibrations are from one-sided differences of DFT's forces, less the potential's estimate of their anharmonic error. A solute X has the chemical potential of X(H₂O)₁₂, less that of (H₂O)₁₂ at a twelfth of the liquid's concentration. One minimum so stands for the liquid's many arrangements. Bound waters may come off as it relaxes, which leaves more than 12 outer ones, and those further ones are subtracted at water's own chemical potential. The solute's conformation isn't searched again among the waters, so it may keep an inner hydrogen bond that they would really open. A free ligand, or an ion with only water's ligands, usually has the mean of two or three independent searches. Any CCSD(T) value with outer waters is ωB97M-V's, plus what CCSD(T) changes in the reaction without them, in which each proton is for this counted as H₃O⁺ less H₂O. There is none if a species has another form among the waters.", "free_energies": "All methods share the terms for nuclear motion: a rigid rotor with B3LYP-D4's unscaled harmonic vibrations, from differences of its forces, with Grimme's free-rotor entropy for modes under about 100 cm⁻¹. Small imaginary wavenumbers, which waters' nearly free turns often give, count as real. The terms include the spin's multiplicity and the symmetry number, which for a complex and its clusters is that of its donors on the nearest ideal polyhedron, halved if it's chiral and its ligand isn't. A linear complex has the whole molecule's, if that is larger. Other forms, conformers and orbital degeneracy aren't counted. Solutes are at 1 mol/L, and water is the pure liquid.", "energies": "Final energies are single points by PySCF, in the def2-TZVPD basis with density fitting, in SMD's continuum of water at 25 °C, with SMD18's radii for Br and I and at least 2 Å for each metal. Elements past Kr have def2's scalar-relativistic core potentials, and there is no other relativity, no spin–orbit coupling and no counterpoise correction. The second continuum is C-PCM, with 1.2 times the van der Waals radii (1.32 Å for H, and at least 2.4 Å for metals) and no surface tensions. The values in a vacuum are on the same structures. There most ions with two or more negative charges don't bind their last electrons, which only the basis holds in.", "water": "With outer waters, a water molecule's chemical potential is the step from (H₂O)₁₂ to (H₂O)₁₃, by the means of about 16 searches of each. Without them, it's that of one molecule in the continuum, at 55.34 mol/L.", "properties": "Charges, spins and Wiberg's bond orders are of ωB97M-V's orbitals in SMD, in intrinsic atomic orbitals that are built on the free atoms' Hartree–Fock orbitals. The frontier levels are that calculation's too, where the lowest empty one is often a diffuse state, and the dipole is about the centre of mass.", "tests": "Of 464 species that were searched again with twice the starts, 13 came out over 14 kJ/mol lower with outer waters, which is 2.5 powers of ten in a constant, and 13 as much higher. The largest fall was 25 kJ/mol. Of 925 searches of outer waters on ions that had several, 1 ended over 25 kJ/mol above their middle one, or the lower of two. Such a stray is left out, but wouldn't be noticed in a complex with a ligand, which nearly always has only one. In 189 reactions with no outer waters, ωB97M-V/def2-QZVPPD was 2.9 kJ/mol from the main method on average (4.2% of their free energies' mean size). In 189 reactions with no outer waters, ωB97M-V by Psi4 was 0.9 kJ/mol from the main method on average (1.3% of their free energies' mean size).", "runs": "The runs below include those on rival forms, whose warnings needn't apply to the forms that are used."}, "results": [{"model": "with 12 outer waters", "equation": "[Ge(H₂SiO₄)(OH)₄]²⁻ + H₄SiO₄ ⇌ [Ge(H₃SiO₄)₂(OH)₄]²⁻", "known_error": "We found too few measured constants of this sort to check it. As a rough guide, this is the check of our binding constants. Against 553 binding constants that were measured, or follow from measured constants, ωB97M-V's values with 12 outer waters were 2.5 powers of ten off on average (50% of their mean size), with a mean error of +1.8.", "scatter": "Independent searches of one solute's outer waters scatter by about 6 kJ/mol, which here is a standard deviation of about 1.5 in the value.", "log₁₀ K of exchange": {"ωB97M-V": 2.5, "PBE0-D3(BJ)": 0.5, "r²SCAN-D4": 0.9}, "agreement": "The 3 methods agree in sign, and span 2.0, or 80% of ωB97M-V's value. They share the structures and the model of the water, whose errors aren't in that spread."}, {"model": "with no outer waters", "equation": "[Ge(H₂SiO₄)(OH)₄]²⁻ + H₄SiO₄ ⇌ [Ge(H₃SiO₄)₂(OH)₄]²⁻", "known_error": "We found too few measured constants of this sort to check it. As a rough guide, this is the check of our binding constants. Against 553 binding constants that were measured, or follow from measured constants, ωB97M-V's values with no outer waters were 9.3 powers of ten off on average (185% of their mean size), with a mean error of +9.3.", "log₁₀ K of exchange": {"ωB97M-V": 4.6, "PBE0-D3(BJ)": 4.3, "r²SCAN-D4": 5.7, "LC-ωPBE-D3(BJ)": 4.0}, "agreement": "The 4 methods agree in sign, and span 1.7, or 37% of ωB97M-V's value. They share the structures and the model of the water, whose errors aren't in that spread.", "in_another_continuum": {"ωB97M-V in C-PCM": 7.1}}], "free_energy's_parts_kJ_per_mol": {"ωB97M-V energy in a vacuum": -210.4, "ωB97M-V SMD solvation": 125.9, "B3LYP-D4 nuclear motion, with spin and symmetry": 58.1, "total with no outer waters": -26.5, "ωB97M-V change to the model with outer waters": 12.5, "total with 12 outer waters": -14.0}, "species": [{"species": "[Ge(H₂SiO₄)(OH)₄]²⁻", "spin": "singlet", "coordination_number": 5, "shape": "trigonal bipyramidal", "opposite_each_other": ["O of H₂SiO₄ and OH"], "bonds_to_the_centre": [{"donor": "O of H₂SiO₄", "B3LYP-D4_lengths_Å": [1.902], "ωB97M-V_bond_orders": [0.55]}, {"donor": "OH", "B3LYP-D4_lengths_Å": [1.822, 1.825, 1.844, 1.887], "ωB97M-V_bond_orders": [0.71, 0.69, 0.65, 0.59]}], "ωB97M-V_charges_e": {"Ge": 1.69, "H₂SiO₄": -1.54, "OH, on average": -0.54}, "the_ligands'_movable_protons_are_on": {"O": 2}, "most_positive_proton": {"on": "O", "ωB97M-V_charge_e": 0.407, "B3LYP-D4_bond_length_Å": 0.968}, "ωB97M-V_levels_eV": {"highest filled": -9.372, "lowest empty": 0.717}, "ωB97M-V_dipole_D": 4.96, "ωB97M-V_SMD_solvation_energy_kJ_per_mol": -859.5, "B3LYP-D4_zero_point_energy_kJ_per_mol": 241.3, "symmetry_number": 3, "searched": {"relaxations by the learned potential": 440, "constitutions ranked by DFT": 36, "forms that DFT began to relax": 11}, "other_forms": [{"form": "[Ge(H₃SiO₄)(OH)₅]²⁻", "spin": "singlet", "shape": "octahedral", "donors": {"O of H₃SiO₄": 1, "OH": 5}, "the_ligands'_movable_protons_are_on": {"O": 3}, "free_energy_above_it_with_no_outer_waters_kJ_per_mol": {"ωB97M-V": 3.3, "PBE0-D3(BJ)": 7.7, "r²SCAN-D4": -0.4, "LC-ωPBE-D3(BJ)": 9.4}}, {"form": "[GeO(H₂SiO₄)(OH)₂]²⁻", "spin": "singlet", "shape": "tetrahedral", "donors": {"O of H₂SiO₄": 1, "O": 1, "OH": 2}, "the_ligands'_movable_protons_are_on": {"O": 2}, "free_energy_above_it_with_no_outer_waters_kJ_per_mol": {"ωB97M-V": 10.7, "PBE0-D3(BJ)": 5.0, "r²SCAN-D4": 13.4, "LC-ωPBE-D3(BJ)": 5.1}}], "forms_compared_with_outer_waters": {"about": "Each is from its own search, and as DFT left it. Their free energies are by ωB97M-V and the learned potential's vibrations, and are unsure by about 10 kJ/mol. ", "forms": [{"form": "[Ge(H₂SiO₄)(OH)₄]²⁻", "spin": "singlet", "shape": "trigonal bipyramidal", "donors": {"O of H₂SiO₄": 1, "OH": 4}, "the_ligands'_movable_protons_are_on": {"O": 2}, "free_energy_kJ_per_mol": 0}, {"form": "[Ge(H₃SiO₄)(OH)₅]²⁻", "spin": "singlet", "shape": "octahedral", "donors": {"O of H₃SiO₄": 1, "OH": 5}, "the_ligands'_movable_protons_are_on": {"O": 3}, "free_energy_kJ_per_mol": 0}]}, "its_clusters_with_outer_waters": [{"hydrogen_bonds_given_to_the_outer_waters": 5, "hydrogen_bonds_taken_from_them": 9, "ωB97M-V_charge_on_them_e": -0.47, "B3LYP-D4_bonds_to_the_centre_Å": {"O of H₂SiO₄": [1.891], "OH": [1.821, 1.823, 1.827, 1.893]}, "ωB97M-V_chemical_potential_less_that_with_no_outer_waters_kJ_per_mol": -34.4}]}, {"species": "H₄SiO₄", "spin": "singlet", "the_ligands'_movable_protons_are_on": {"O": 4}, "most_positive_proton": {"on": "O", "ωB97M-V_charge_e": 0.428, "B3LYP-D4_bond_length_Å": 0.969}, "ωB97M-V_most_negative_donor's_charge_e": -0.92, "ωB97M-V_levels_eV": {"highest filled": -11.719, "lowest empty": 0.585}, "ωB97M-V_dipole_D": 0.04, "ωB97M-V_SMD_solvation_energy_kJ_per_mol": -61.8, "B3LYP-D4_zero_point_energy_kJ_per_mol": 146.7, "symmetry_number": 2, "searched": {"relaxations by the learned potential": 176, "constitutions ranked by DFT": 1, "forms that DFT began to relax": 5}, "its_clusters_with_outer_waters": [{"hydrogen_bonds_given_to_the_outer_waters": 4, "hydrogen_bonds_taken_from_them": 5, "ωB97M-V_charge_on_them_e": 0.13, "ωB97M-V_chemical_potential_less_that_with_no_outer_waters_kJ_per_mol": 3.9}, {"hydrogen_bonds_given_to_the_outer_waters": 4, "hydrogen_bonds_taken_from_them": 5, "ωB97M-V_charge_on_them_e": 0.13, "ωB97M-V_chemical_potential_less_that_with_no_outer_waters_kJ_per_mol": 3.7}, {"hydrogen_bonds_given_to_the_outer_waters": 4, "hydrogen_bonds_taken_from_them": 5, "ωB97M-V_charge_on_them_e": 0.12, "ωB97M-V_chemical_potential_less_that_with_no_outer_waters_kJ_per_mol": 6.5}]}, {"species": "[Ge(H₃SiO₄)₂(OH)₄]²⁻", "spin": "singlet", "coordination_number": 6, "shape": "octahedral", "opposite_each_other": ["O of H₃SiO₄ and OH", "O of H₃SiO₄ and OH", "OH and OH"], "bonds_to_the_centre": [{"donor": "O of H₃SiO₄", "B3LYP-D4_lengths_Å": [1.922, 1.963], "ωB97M-V_bond_orders": [0.52, 0.47]}, {"donor": "OH", "B3LYP-D4_lengths_Å": [1.89, 1.911, 1.923, 1.927], "ωB97M-V_bond_orders": [0.59, 0.55, 0.54, 0.53]}], "ωB97M-V_charges_e": {"Ge": 1.65, "H₃SiO₄, on average": -0.77, "OH, on average": -0.53}, "the_ligands'_movable_protons_are_on": {"O": 6}, "most_positive_proton": {"on": "O", "ωB97M-V_charge_e": 0.418, "B3LYP-D4_bond_length_Å": 0.968}, "ωB97M-V_levels_eV": {"highest filled": -9.971, "lowest empty": 0.638}, "ωB97M-V_dipole_D": 5.52, "ωB97M-V_SMD_solvation_energy_kJ_per_mol": -795.4, "B3LYP-D4_zero_point_energy_kJ_per_mol": 396.9, "symmetry_number": 2, "searched": {"relaxations by the learned potential": 308, "constitutions ranked by DFT": 30, "forms that DFT began to relax": 9}, "other_forms": [{"form": "[Ge(H₂SiO₄)(H₃SiO₄)(OH)₃]²⁻", "spin": "singlet", "shape": "trigonal bipyramidal", "donors": {"O of H₂SiO₄": 1, "O of H₃SiO₄": 1, "OH": 3}, "the_ligands'_movable_protons_are_on": {"O": 5}, "free_energy_above_it_with_no_outer_waters_kJ_per_mol": {"ωB97M-V": -1.1, "PBE0-D3(BJ)": -6.1, "r²SCAN-D4": 0.5, "LC-ωPBE-D3(BJ)": -8.8}}, {"form": "[Ge(H₂SiO₄)₂(OH)₂]²⁻", "spin": "singlet", "shape": "trigonal bipyramidal", "donors": {"O of H₂SiO₄": 3, "OH": 2}, "the_ligands'_movable_protons_are_on": {"O": 4}, "free_energy_above_it_with_no_outer_waters_kJ_per_mol": {"ωB97M-V": 10.9, "PBE0-D3(BJ)": 4.3, "r²SCAN-D4": 17.9, "LC-ωPBE-D3(BJ)": 0.6}}], "B3LYP-D4_harmonic_wavenumbers_cm⁻¹": "9i 44 77 108 117 135 146 163 187 198 204 216 221 237 245 253 269 270 290 302 308 312 323 327 337 358 376 386 399 406 415 422 452 493 499 508 546 625 729 778 778 793 794 815 820 861 870 878 883 894 902 906 908 947 969 1094 1132 1195 1207 3151 3158 3336 3515 3798 3805 3807 3810 3818 3819", "B3LYP-D4_atoms_Å": "Ge 0.000 0.000 0.000; O -0.033 1.378 -1.397; Si 1.004 1.412 -2.635; O 0.761 0.106 -3.614; O 2.544 1.455 -2.048; O 0.786 2.692 -3.647; O -1.897 -0.208 -0.227; Si -2.949 0.991 -0.462; O -2.776 2.103 0.745; O -2.726 1.683 -1.946; O -4.522 0.510 -0.516; O -0.022 -1.274 1.396; O -0.244 1.452 1.243; O 0.276 -1.311 -1.362; O 1.909 0.148 0.177; H 0.553 -0.647 -3.001; H 1.018 3.570 -3.313; H -1.840 2.021 1.089; H -1.751 1.737 -2.072; H -4.926 0.210 0.311; H -0.939 -1.564 1.507; H -0.206 1.063 2.129; H 1.009 -1.885 -1.097; H 2.091 0.699 0.951; H 2.530 0.993 -1.160", "forms_compared_with_outer_waters": {"about": "Each is from its own search, and as DFT left it. Their free energies are by ωB97M-V and the learned potential's vibrations, and are unsure by about 10 kJ/mol. ", "forms": [{"form": "[Ge(H₃SiO₄)₂(OH)₄]²⁻", "spin": "singlet", "shape": "octahedral", "donors": {"O of H₃SiO₄": 2, "OH": 4}, "the_ligands'_movable_protons_are_on": {"O": 6}, "free_energy_kJ_per_mol": 0}, {"form": "[Ge(H₂SiO₄)(H₃SiO₄)(OH)₃]²⁻", "spin": "singlet", "shape": "trigonal bipyramidal", "donors": {"O of H₂SiO₄": 1, "O of H₃SiO₄": 1, "OH": 3}, "the_ligands'_movable_protons_are_on": {"O": 5}, "free_energy_kJ_per_mol": 18}]}, "its_clusters_with_outer_waters": [{"hydrogen_bonds_given_to_the_outer_waters": 4, "hydrogen_bonds_taken_from_them": 8, "ωB97M-V_charge_on_them_e": -0.36, "B3LYP-D4_bonds_to_the_centre_Å": {"O of H₃SiO₄": [1.924, 1.935], "OH": [1.893, 1.905, 1.92, 1.921]}, "ωB97M-V_chemical_potential_less_that_with_no_outer_waters_kJ_per_mol": -17.2}], "the_first_cluster's_B3LYP-D4_atoms_Å": "Ge 0.000 0.000 0.000; O 0.252 1.164 -1.525; Si 1.193 0.880 -2.806; O 0.576 -0.323 -3.752; O 2.699 0.462 -2.248; O 1.326 2.173 -3.795; O -1.885 0.373 -0.086; Si -2.563 1.837 -0.179; O -2.297 2.633 1.254; O -1.923 2.681 -1.434; O -4.173 1.779 -0.464; O -0.297 -1.158 1.469; O 0.205 1.546 1.123; O -0.207 -1.414 -1.260; O 1.879 -0.384 0.094; H 0.211 -1.018 -3.166; H 1.674 2.985 -3.336; H -1.380 2.393 1.541; H -1.046 2.269 -1.660; H -4.736 1.161 0.081; H -1.207 -1.056 1.781; H 0.875 1.376 1.809; H -0.008 -2.259 -0.832; H 2.266 0.064 0.870; H 2.588 0.101 -1.316; O 4.552 2.480 -2.017; H 3.937 1.708 -2.080; H 4.931 2.426 -1.127; O -2.552 -1.853 -2.572; H -3.064 -1.019 -2.671; H -1.724 -1.619 -2.075; O 1.669 -1.914 3.111; H 0.870 -1.643 2.577; H 2.205 -2.384 2.440; O -5.595 -0.110 0.779; H -4.913 -0.812 0.607; H -5.663 -0.049 1.744; O 0.965 3.914 0.084; H 1.362 4.375 0.837; H 0.704 3.017 0.435; O 2.714 -2.876 0.635; H 2.407 -1.967 0.361; H 3.658 -2.897 0.421; O -3.511 -1.752 0.213; H -2.880 -0.987 0.157; H -3.481 -2.104 -0.695; O -1.754 -2.656 -5.063; H -2.059 -2.375 -4.163; H -2.371 -3.356 -5.324; O 2.353 4.175 -2.284; H 3.206 3.709 -2.128; H 1.862 4.084 -1.431; O 2.467 0.679 2.723; H 3.334 0.920 3.081; H 2.300 -0.256 3.004; O -2.340 5.406 1.279; H -2.355 4.421 1.274; H -3.225 5.661 1.577; O -4.221 0.379 -2.935; H -5.103 0.015 -3.104; H -4.319 0.898 -2.107"}], "run_times": ["a search by a learned potential (OrbMol-v2, with a cheap continuum), with single points and forces by B3LYP-D4 in C-PCM water in PySCF, 3 runs (19 to 25 atoms): 249 to 882 s each on 16 vCPUs (AMD EPYC, Intel Xeon).", "relaxation of the likeliest forms by B3LYP-D4 in C-PCM water, in PySCF, 2 runs (19 atoms): 348 to 429 s each on 8 vCPUs (AMD EPYC, Intel Xeon).", "a search by a learned potential (OrbMol-v2, with a cheap continuum), with single points by B3LYP-D4 in C-PCM water in PySCF, 2 runs (3 to 9 atoms): 18 to 60 s each on 8 vCPUs (AMD EPYC).", "relaxation of the likeliest forms by B3LYP-D4 in C-PCM water, in PySCF, 2 runs (3 to 9 atoms): 17 to 154 s each on 4 vCPUs (AMD EPYC).", "vibrations by B3LYP-D4 in C-PCM water, in PySCF, 2 runs (3 to 9 atoms): 5 to 172 s each on 4 vCPUs (AMD EPYC).", "def2-TZVPD single points in PySCF, in four functionals in SMD water, and in ωB97M-V also in C-PCM and a vacuum, 11 runs (3 to 19 atoms): 11 to 980 s each on 4 vCPUs (AMD EPYC, Intel Xeon).", "vibrations by B3LYP-D4 in C-PCM water, in PySCF, 6 runs (13 to 25 atoms): 204 to 1,428 s each on 16 vCPUs (AMD EPYC, Intel Xeon).", "a search of outer waters by a learned potential (OrbMol-v2, with a cheap continuum), 7 runs (45 to 61 atoms): 584 to 1,215 s each on 32 vCPUs (AMD EPYC, Intel Xeon).", "relaxation with outer waters by B3LYP-D4 in C-PCM water, in PySCF, 5 runs (45 to 55 atoms): 342 to 1,662 s each on 16 vCPUs (AMD EPYC, Intel Xeon).", "def2-TZVPD single points in PySCF, in three functionals in SMD water, 4 runs (52 to 61 atoms): 722 to 1,370 s each on 32 vCPUs (AMD EPYC).", "vibrations with outer waters by B3LYP-D4 in C-PCM water, in PySCF, 9 runs (45 to 61 atoms): 1,294 to 5,039 s each on 32 vCPUs (AMD EPYC, Intel Xeon).", "def2-TZVPD single points in PySCF, in three functionals in SMD water, 3 runs (45 atoms): 561 to 586 s each on 16 vCPUs (AMD EPYC, Intel Xeon).", "relaxation of the likeliest forms by B3LYP-D4 in C-PCM water, in PySCF (25 atoms): 721 s on 16 vCPUs (AMD EPYC).", "def2-TZVPD single points in PySCF, in four functionals in SMD water, and in ωB97M-V also in C-PCM and a vacuum, 3 runs (22 to 25 atoms): 645 to 846 s each on 8 vCPUs (AMD EPYC, Intel Xeon).", "relaxation with outer waters by B3LYP-D4 in C-PCM water, in PySCF, 2 runs (58 to 61 atoms): 1,753 to 2,454 s each on 32 vCPUs (AMD EPYC)."]}